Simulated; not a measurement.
{"formula": "CaLaAuSe3", "space_group": "Cmcm", "property": "orbital make-up of the electronic states", "method": {"name": "r²SCAN+rVV10, with Löwdin's projections of the states", "program": "our DFT code", "known_error": "In our tests on 61 crystals, our DFT code and VASP agreed within 0.05 eV on a centre and 1 point on a share nine times in ten, but another choice of orbitals often changes a share by 10 to 60% of itself, and typically moves a centre by 0.1 eV, or by 0.3 for an early metal's d and 0.7 for a metal's p."}, "notes": ["Our DFT code projects the states on free atoms' orbitals, made orthogonal by Löwdin's method, and our own script averages over energy, so counts and shares are approximate.", "A shell's centre is the mean energy of the middle 80% of its filled states, over all its element's atoms, and its marks are the means around their 10% and 90% points. Its count includes its share of the bonds, so a formally empty shell has one too.", "Energies are from the valence-band top, and states are counted down to −12 eV, or −17 for La 5d and Se 4p. A shell may have gaps between its marks, so its centre is a mean and needn't be a level. Weight in a distant band can pull a mark far out, and the centre too.", "The shares of the highest filled and the lowest empty state are means over any states that are degenerate with them. Those within 0.3 eV can differ, since a flatter band nearby can outweigh that state.", "The rest of the states lies in shells that aren't named, such as most elements' outer s, or in no orbital, as between the atoms. At the lowest empty state it is so large that the named shells are a poor description. Most metals' empty p shells aren't projected on, so their neighbours' counts and shares take in part of that weight.", "The empty d shell of Ca is projected on for the shares, and not for the counts.", "The d shells of Ca and La are wide enough to take in part of the neighbours' states, so their weight in the filled states can be too high.", "The f shell of La is empty in the free atom, so its count is mixed in from other states, and its weight in the filled states depends much on the projection.", "r²SCAN puts the empty f levels of La too low, so their share of the lowest empty states can be too high.", "These states are calculated without spin–orbit coupling, which would split Au 5d and Se 4p.", "The remaining notes are on the crystal's structure and ground state.", "The gap in r²SCAN+rVV10 is typically 20 to 30% too narrow, by our tests."], "structure": {"cell": {"a": 4.12, "b": 13.526, "c": 11.038}, "sites": [["Ca", "4c", 0, 0.2387, 0.25], ["La", "4a", 0, 0, 0], ["Au", "4c", 0, 0.5275, 0.25], ["Se", "4c", 0, 0.9007, 0.25], ["Se", "8f", 0, 0.3481, 0.5716]], "relaxed_in": "r²SCAN+rVV10", "starting_structure": "a calculated one from the Alexandria database"}, "values": {"filled_shells": {"La 5d": {"electrons_per_atom": 1.9, "centre_eV": null, "lower_mark_eV": null, "upper_mark_eV": -0.9}, "La 4f": {"electrons_per_atom": 0.2, "centre_eV": -1.37, "lower_mark_eV": -3.8, "upper_mark_eV": -0.4}, "Au 5d": {"electrons_per_atom": 9.6, "centre_eV": -3.87, "lower_mark_eV": -4.8, "upper_mark_eV": -1.3}, "Se 4p": {"electrons_per_atom": 4.9, "centre_eV": -2.45, "lower_mark_eV": -4.8, "upper_mark_eV": -0.7}}, "shares_within_0.3_eV_of_the_valence_band_top_percent": {"Se 4p": 67, "Au 5d": 19, "La 4f": 4, "La 5d": 3, "Ca 3d": 3, "the rest": 3}, "shares_within_0.3_eV_of_the_conduction_band_bottom_percent": {"La 5d": 54, "Ca 3d": 14, "Se 4p": 10, "La 4f": 3, "Au 5d": 3, "the rest": 16}, "shares_of_the_highest_filled_state_percent": {"Se 4p": 68, "Au 5d": 18, "La 4f": 8, "Ca 3d": 2, "the rest": 4}, "shares_of_the_lowest_empty_state_percent": {"La 5d": 22, "Se 4p": 19, "the rest": 59}}, "ground_state": {"method": "r²SCAN+rVV10", "program": "our DFT code", "energy_above_hull_meV_per_atom": 129, "magnetic_order": "none"}, "notes_on_the_results": {"notes": ["Part of La 5d lies far down, among the s bands, which pull its lower mark down to −10.9 eV, and can pull its centre too, which comes out at −3.27 eV, so neither is given as a value."]}, "run_times": {"this_property": ["Our DFT code, r²SCAN+rVV10 single point with density of states, 2 runs (12 atoms, 147 k-points, 980-point k-mesh for the density of states): 40 to 41 s each on 16 vCPUs (AMD EPYC).", "Of these, the runs added for the analysis of the shells (methods run: r²SCAN+rVV10) used 11 vCPU-minutes.", "Of these, the runs added for the analysis of the band edges (methods run: r²SCAN+rVV10) used 11 vCPU-minutes.", "A calculation may also rest on runs that weren't added for it."]}}